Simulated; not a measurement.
{"formula": "TiTa4W5", "space_group": "P4/mmm", "property": "optical response and colour of a metal", "method": {"name": "r²SCAN", "program": "dft", "known_error": "In our tests on 21 metals, its reflectance near 633 nm missed the measured one by 4 percentage points in the median, but by 19 to 28 in copper, TiN and AuAl₂, and in an earlier test by 38 in VN."}, "notes": ["The spectrum is that of independent particles, without local fields or spin–orbit coupling. The free electrons' damping isn't calculated, but taken as 0.1 eV. The transitions between bands are smeared by 0.1 eV, and their lifetimes, which would smooth peaks and dips, are left out.", "A reflectance is a flat surface's at normal incidence, and the colour is that of its mirror reflection in daylight. They and ε are means over polarisations. The film is free-standing and has that mean ε, and the sunlight is AM1.5G. The sphere is far smaller than the wavelength, and a value for a range is a mean over photon energy.", "The lowest plasmon is taken as the first energy at which ε₁ rises through zero with an ε₂ under 2, or under 5 if that zero is sharp. The strongest peak of energy loss can lie far higher. Over 8 eV ε₁ often grazes zero, so the plasmon can be many eV wide, and another zero could have counted. Its energy hasn't been tested against measurement."], "structure": {"cell": {"a": 3.218, "c": 16.069}, "sites": [["Ti", "1a", 0, 0, 0], ["Ta", "2g", 0, 0, 0.1975], ["Ta", "2g", 0, 0, 0.3993], ["W", "1d", 0.5, 0.5, 0.5], ["W", "2h", 0.5, 0.5, 0.0978], ["W", "2h", 0.5, 0.5, 0.2983]], "relaxed_in": "r²SCAN", "starting_structure": "a calculated one from the Alexandria database"}, "values": {"unscreened_plasma_energy_of_free_electrons_eV": 7.16, "least_unscreened_plasma_energy_over_polarisations_eV": 6.49, "polarisation_of_plasmon_and_onset": "across c", "lowest_plasmon_eV": 23.85, "interband_onset_eV": null, "reflectance_percent": {"450 nm": 48, "550 nm": 47, "633 nm": 52, "650 nm": 53}, "permittivity_at_633_nm": {"ε1": -2.3, "ε2": 14}, "interband_ε2": {"0.5 eV": 48, "0.75 eV": 22, "1 eV": 18, "1.25 eV": 18, "1.5 eV": 20, "2 eV": 14, "3 eV": 17, "5 eV": 22}, "plasmonic_quality_−ε1/ε2_at_633_nm": 0.16, "colour_CIELAB": {"L*": 75, "a*": 3, "b*": 0, "C*": 3}, "sunlight_absorbed_by_an_opaque_piece_percent": 35, "daylight_through_a_10_nm_film_percent": 29, "width_of_hyperbolic_range_eV": 0.0, "absorption_of_a_small_sphere_in_water_um2_per_um3": {"400 to 700 nm": 14, "700 to 1350 nm": 4.8}, "mean_interband_ε2_from_800_to_2500_nm": 22}, "ground_state": {"method": "r²SCAN", "program": "dft", "energy_above_hull_meV_per_atom": 55, "magnetic_order": "none"}, "notes_on_the_results": {"notes": ["The free electrons' plasma energy is 7.16 eV (7.5 across c and 6.5 along c). The plasmon is given for light polarised across c, where the crystal conducts best. That polarisation's ε₁ first rises through zero at 2.10 eV, but with an ε₂ of 15 that is too damped to count as a plasmon. The lowest zero that is sharp, or has little loss, is the plasmon at 23.85 eV.", "Up to 8 eV, the mean ε₂ of the transitions between bands has a local peak of 22 at 5.0 eV. For light polarised across c, the ε₂ of the transitions between bands is already over 1 at 0.3 eV, the lowest energy that is looked at, so no onset is given. A clear window, in which it stays under 1 just above the plasmon, is looked for only where the plasmon lies under 5 eV.", "The absorption of a small sphere of it in water has no strong, clear peak between 0.5 and 5 eV. The sphere's plasmon needs ε₁ near −3.5 and a small ε₂."]}, "run_times": {"this_property": ["r²SCAN single point with independent-particle optics (10 atoms, 392 k-points, 170 bands, k·p interpolation between the k-points): 2.5 min on 4 vCPUs (AMD EPYC)."]}}